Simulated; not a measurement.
{"material": "A free film of polar orthorhombic (Pca2₁) Hf0.5Zr0.5O2 with (100) faces, 12 layers of cations thick, at its crystal's own lattice, bare", "series": ["A free film of polar orthorhombic (Pca2₁) Hf0.5Zr0.5O2 with (100) faces, at its crystal's own lattice, bare. What changes is the thickness.", "A free film of a compound in the phase polar orthorhombic (Pca2₁) with (100) faces, 12 layers of cations thick, at its crystal's own lattice, bare. What changes is the compound.", "A free film of Hf0.5Zr0.5O2 with faces that come from the fluorite cube's {100}, 12 layers of cations thick, at its crystal's own lattice, bare. What changes is the phase and its face."], "method": "Plane-wave PAW DFT in VASP 6.6.1, with static nuclei and a 600 eV cutoff, on a neutral periodic film of Zr12Hf12O48 with 14 Å of vacuum and a dipole correction. It was cut from the crystal's r²SCAN+rVV10 structure (indexed on a cell of 5.248, 5.039 and 5.061 Å at 90.0°, 90.2° and 90.0°), with a face of 5.039 × 5.061 Å at 90.0°. Hf and Zr fill alternate planes, which cross the film. Energies are on a 2×2 k-mesh that is shifted off Γ. Levels are on a 2×2 one with Γ, which can miss a band's edge, and so are HSE06's energies, as differences from r²SCAN+rVV10's. One-shot HSE06 is HSE06's energy and levels on r²SCAN+rVV10's orbitals, without self-consistency. There is no vibrational energy, substrate or electrode. The learned potential PET-MAD, with an electrostatic term of ours, relaxed 314 arrangements of a face on 1 cut between the layers of cations, with the inside held, and then 10 whole films. It also relaxed 14 starts made from the forms that like films take at another thickness or strain, in a smaller cell or in a like compound, or from its own with Hf and Zr exchanged. With steps from PET-MAD, r²SCAN+rVV10 relaxed 1 structure. No larger cell was searched, and no other phase unless this film or a like one fell into it. Every atom was free, with no symmetry. The other functionals' values are single points on that structure and on its crystal's. By our own marks, a film keeps its phase if at most a twentieth of its middle layers' bonds break, as few are new, and as vectors they lie within 0.35 Å of the crystal's on average. A bond that moves by over 1.2 Å counts as broken.", "known_errors": ["r²SCAN+rVV10's bare surface energies, as means over Wulff shapes, against 17 measured on oxides, nearly all by calorimetry on powders: 28% off on average (our mark is 25%), and 7 are too large in size; the changes between them are 79% off (mark 50%), and 37 of 49 go the right way. This missed our marks. The measurements disagree too: monoclinic ZrO2 has 3.45 J/m² by its heat of solution (Radha et al., 2009), and 1.93 by that of adsorbing water (Drazin and Castro, 2015).", "r²SCAN+rVV10's shifts of the outer atoms, against 18 from diffraction on TiO2, Al2O3, MgO and ZnO: 64% off on average (our mark is 40%), and 12 are too large in size; 16 of 18 have the right sign. This missed our marks.", "The crystals' ionisation energies in HSE06, one-shot or self-consistent, against 9 from photoemission on oxides and GaN: 7% off on average (our mark is 10%), and 3 are too large in size; the changes between them are 71% off (mark 50%), and 24 of 27 go the right way. This missed our marks.", "A search with twice the effort, from another seed, found a lower form, by over 0.02 J/m², in 0 of 40 bare films that keep their phase. The largest gain was 0.00 J/m², or 0% of their mean surface energy.", "The records give the forms so found, but a film with no such start may have missed as much.", "In PBEsol, Quantum ESPRESSO's energies for each area differ from VASP's by 1.1% on average, in 82 of our bare films.", "On average over the 306 of our bare Hf0.5Zr0.5O2 films that had both, one-shot HSE06 differs from self-consistent HSE06 by 0.2% in the energy for each area, +0.05 eV (+0.6%) in the ionisation energy and +0.13 eV (+2.4%) in the gap."], "thickness_at_the_crystal's_density_nm": 3.15, "r²SCAN+rVV10_phase": "Of the 70 bonds that its middle has as cut, it has broken 0, and it has made 0 new. As vectors they lie 0.02 Å from the crystal's. The coordination there is 6.8. So it keeps its phase.", "energies": {"about": "The film's energy over that of its crystal, for the area of its two faces, so it's their mean.", "surface_energy_J_per_m2": {"r²SCAN+rVV10": 1.883, "r²SCAN": 1.609, "PBEsol": 1.551, "LDA": 1.832, "one-shot HSE06": 1.458, "spread_as_percent_of_the_main_value": 23}, "the_compound's_usual_phase": "monoclinic (P2₁/c)", "the_film's_energy_over_that_phase's_crystal_meV_per_cation": {"r²SCAN+rVV10": 288.5, "r²SCAN": 268.0, "PBEsol": 260.9, "LDA": 286.4, "one-shot HSE06": 259.5}, "its_own_crystal's_part_of_that_meV_per_cation": {"r²SCAN+rVV10": 38.7, "r²SCAN": 54.6, "PBEsol": 55.2, "LDA": 43.3, "one-shot HSE06": 66.1}}, "r²SCAN+rVV10_stress": {"about": "The film's stress beyond its crystal's, as the mean of its two faces. It's positive where a face would shrink, and x is along the cell's first axis.", "surface_stress_N_per_m": {"xx": 1.24, "yy": 1.03, "xy": -5.62}}, "r²SCAN+rVV10_polarisation": {"the_crystal's_bound_charge_by_formal_charges": "0.04 e on each face of the cell (3 μC/cm²), positive on the top", "cations'_mean_shift_against_the_anions_along_x_y_and_the_normal_A": {"in_the_crystal": [0.0, -0.288, 0.015], "in_the_film's_middle": [0.001, -0.283, 0.006]}, "about_that_shift": "The film's is the crystal's, plus the mean change in each middle cation's offset from the centre of the 8 anions that are its nearest in the unstrained crystal.", "that_shift_in_the_middle_along_the_crystal's_as_percent_of_it": 98}, "levels_eV": {"the_top's_vacuum_over_the_bottom's": {"r²SCAN+rVV10": -0.46, "r²SCAN": -0.46, "PBEsol": -0.42, "LDA": -0.41}, "about_the_edges": "Against the vacuum beside each face. The film's own edges are its last filled and first empty levels, wherever in the film they lie. The crystal's edges are those of the bulk, placed by the mean potential at the middle layers' cations, so they leave out surface states and confinement.", "the_film's_own_edges": {"r²SCAN+rVV10": {"top": {"ionisation_energy": 7.12, "electron_affinity": 3.51}, "bottom": {"ionisation_energy": 7.58, "electron_affinity": 3.97}, "gap": 3.62}, "one-shot HSE06": {"top": {"ionisation_energy": 7.89, "electron_affinity": 3.04}, "bottom": {"ionisation_energy": 8.35, "electron_affinity": 3.5}, "gap": 4.85}}, "the_crystal's_edges": {"r²SCAN+rVV10": {"top": {"ionisation_energy": 7.67, "electron_affinity": 3.19}, "bottom": {"ionisation_energy": 8.13, "electron_affinity": 3.65}, "gap": 4.49}, "one-shot HSE06": {"top": {"ionisation_energy": 8.42, "electron_affinity": 2.72}, "bottom": {"ionisation_energy": 8.88, "electron_affinity": 3.18}, "gap": 5.71}}}, "r²SCAN+rVV10_structure": {"about": "Coordinations are Hoppe's effective ones, with their weighted bond lengths. An anion's charge is Bader's, with its hydrogens'. A face's anions are those down to 1.2 Å under its outer layer of cations.", "space_group_within_0.05_A": "P1", "its_cut_leaves_two_like_faces": false, "the_crystal": {"coordination": 6.8, "bond_A": 2.139, "bader_charge_e": 2.67, "anions": ["4 O on 3 cations at 2.11 Å, -1.33 e", "4 O on 4 cations at 2.18 Å, -1.34 e"]}, "layers_of_cations_from_the_top": {"coordination": [4.9, 6.2, 6.6, 6.7, 6.8, 6.8, 6.8, 6.8, 6.7, 6.6, 6.2, 4.8], "bond_A": [2.053, 2.116, 2.132, 2.137, 2.138, 2.139, 2.139, 2.138, 2.137, 2.133, 2.118, 2.051], "bader_charge_e": [2.59, 2.66, 2.67, 2.67, 2.67, 2.67, 2.67, 2.67, 2.67, 2.67, 2.66, 2.59]}, "spacings_between_them_A": [2.653, 2.644, 2.633, 2.628, 2.626, 2.626, 2.626, 2.628, 2.632, 2.644, 2.664], "their_changes_from_the_crystal's_percent": [1.1, 0.8, 0.3, 0.2, 0.1, 0.1, 0.1, 0.1, 0.3, 0.8, 1.5], "each_face's_anions_and_any_foreign_ones_inside": {"top": ["2 O on 2 cations at 2.02 Å, -1.27 e", "1 O on 3 cations at 2.08 Å, -1.31 e", "1 O on 4 cations at 2.23 Å, -1.34 e"], "bottom": ["2 O on 2 cations at 2.02 Å, -1.27 e", "1 O on 3 cations at 2.08 Å, -1.31 e", "1 O on 4 cations at 2.23 Å, -1.35 e"]}, "cell_A": [[5.039, 0.0, 0.0], [0.0, 5.061, 0.0], [0.0, 0.0, 45.0]], "fractional_positions": {"O": "0.4867 0.9538 0.8449; 0.0028 0.4808 0.8405; 0.9509 0.0210 0.8042; 0.4752 0.4552 0.7996; 0.4679 0.9616 0.7874; 0.9450 0.5346 0.7800; 0.0521 0.0554 0.7459; 0.5249 0.4596 0.7381; 0.5293 0.9647 0.7303; 0.0593 0.5603 0.7202; 0.9317 0.0698 0.6879; 0.4603 0.4639 0.6782; 0.4584 0.9682 0.6726; 0.9260 0.5718 0.6612; 0.0632 0.0775 0.6297; 0.5341 0.4664 0.6192; 0.5350 0.9701 0.6146; 0.0690 0.5772 0.6026; 0.9288 0.0818 0.5715; 0.4582 0.4684 0.5605; 0.4580 0.9721 0.5564; 0.9237 0.5806 0.5442; 0.0654 0.0844 0.5132; 0.5362 0.4704 0.5021; 0.5359 0.9739 0.4981; 0.0706 0.5825 0.4858; 0.9290 0.0862 0.4549; 0.4580 0.4724 0.4438; 0.4587 0.9759 0.4396; 0.9240 0.5839 0.4275; 0.0643 0.0868 0.3964; 0.5358 0.4745 0.3856; 0.5346 0.9780 0.3810; 0.0689 0.5838 0.3693; 0.9315 0.0862 0.3379; 0.4592 0.4772 0.3275; 0.4608 0.9804 0.3221; 0.9273 0.5815 0.3111; 0.0564 0.0816 0.2789; 0.5300 0.4794 0.2699; 0.5270 0.9819 0.2623; 0.0595 0.5743 0.2530; 0.9462 0.0658 0.2195; 0.4745 0.4787 0.2128; 0.4722 0.9800 0.2006; 0.9523 0.5481 0.1946; 0.9930 0.0100 0.1588; 0.4880 0.4723 0.1551", "Hf": "0.2525 0.2018 0.8234; 0.7301 0.2078 0.7663; 0.2628 0.2116 0.7079; 0.7284 0.2152 0.6495; 0.2651 0.2179 0.5911; 0.7285 0.2201 0.5328; 0.2658 0.2221 0.4745; 0.7286 0.2242 0.4161; 0.2651 0.2264 0.3576; 0.7287 0.2295 0.2990; 0.2596 0.2331 0.2400; 0.7343 0.2420 0.1800", "Zr": "0.7360 0.7161 0.8208; 0.2532 0.7133 0.7600; 0.7314 0.7158 0.7009; 0.2616 0.7172 0.6423; 0.7311 0.7193 0.5838; 0.2631 0.7209 0.5254; 0.7315 0.7228 0.4670; 0.2630 0.7246 0.4087; 0.7321 0.7265 0.3504; 0.2608 0.7285 0.2919; 0.7350 0.7313 0.2334; 0.2502 0.7305 0.1751"}}, "run_times": ["a crystal's r²SCAN+rVV10 relaxation in VASP, with steps from PET-MAD, 2 runs (12 atoms): 255 to 281 s each on 16 vCPUs (AMD EPYC, Intel Xeon).", "a search of the faces with the learned potential PET-MAD, 2 runs (72 atoms): 151 to 335 s each on 16 vCPUs (Intel Xeon).", "a film's r²SCAN+rVV10 relaxation in VASP, with steps from PET-MAD (72 atoms): 1,083 s on 32 vCPUs (Intel Xeon).", "relaxations with the learned potential PET-MAD, 2 runs (72 atoms): 64 to 89 s each on 8 vCPUs (AMD EPYC).", "a film's single points in VASP, in r²SCAN+rVV10, r²SCAN, PBEsol and the LDA, with Bader's charges by critic2 (72 atoms): 1,191 s on 32 vCPUs (AMD EPYC).", "a film's one-shot HSE06 single point in VASP, after one in r²SCAN+rVV10 (72 atoms): 1,772 s on 16 vCPUs (AMD EPYC).", "a crystal's single points in VASP, in r²SCAN+rVV10, r²SCAN, PBEsol and the LDA, with Bader's charges by critic2 (12 atoms): 170 s on 8 vCPUs (AMD EPYC).", "a crystal's one-shot HSE06 single point in VASP, after one in r²SCAN+rVV10, 3 runs (12 atoms): 130 to 210 s each on 8 vCPUs (AMD EPYC).", "a crystal's single points in VASP, in r²SCAN+rVV10, r²SCAN, PBEsol and the LDA, with Bader's charges by critic2, 2 runs (12 atoms): 169 to 322 s each on 16 vCPUs (AMD EPYC)."]}